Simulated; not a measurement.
{"formula": "CuMgP4O12", "space_group": "C2/c", "property": "electric field gradients and quadrupole couplings", "method": {"name": "r²SCAN+U (U = 3 eV on Cu)", "program": "dft", "known_error": "In our tests on 74 crystals, none a known magnet or with a U, 83 quadrupole couplings lay typically 10% from the measured ones, but small ones can be far off, and in four salts with nearly degenerate d orbitals Fe's Mössbauer splittings were mostly 1.6 to 3 times too large."}, "notes": ["The gradients are for atoms at rest. Vzz is the tensor's principal value of largest size. A coupling is the size of eQVzz/h, for the isotope's tabulated quadrupole moment Q (Stone, IAEA, INDC(NDS)-0833, 2021). A site's number counts its element's sites in the structure's order.", "The gradients are those of the magnetic state, whose order, uneven filling of the orbitals or slight distortion can give a site a gradient or an asymmetry that the structure's symmetry forbids. Where it makes a site's atoms differ, the largest is given. An NQR line leaves out the hyperfine field of that order, which would split it.", "The remaining notes are on the crystal's structure and ground state.", "In our tests on ten oxides and oxychlorides of divalent Cu, the gap in r²SCAN with a U missed measured ones by 0.4 eV on average, and was from 1.0 too narrow to 0.4 too wide.", "r²SCAN+U can choose the wrong magnetic order, or give one to a crystal that really has none."], "caution": "The crystal's structure or ground state is in some doubt; see the notes after the results.", "values": {"sites": {"Cu": {"Vzz_1e21_V_per_m2": -23.2, "asymmetry": 0.72, "Vzz_axis": "at 88° to its shortest bond (to O)", "isotope": "63Cu", "quadrupole_coupling_size_MHz": 123, "highest_NQR_line_MHz": 66.7}, "Mg": {"Vzz_1e21_V_per_m2": 0.23, "asymmetry": 0.28, "isotope": "25Mg", "quadrupole_coupling_size_MHz": 1.09, "highest_NQR_line_MHz": 0.321}, "P1": {"Vzz_1e21_V_per_m2": -7.25, "asymmetry": 0.59}, "P2": {"Vzz_1e21_V_per_m2": -6.9, "asymmetry": 0.75}, "O1": {"Vzz_1e21_V_per_m2": 8.88, "asymmetry": 0.12, "isotope": "17O", "quadrupole_coupling_size_MHz": 5.5, "highest_NQR_line_MHz": 1.64}, "O2": {"Vzz_1e21_V_per_m2": 8.93, "asymmetry": 0.64, "isotope": "17O", "quadrupole_coupling_size_MHz": 5.53, "highest_NQR_line_MHz": 1.55}, "O3": {"Vzz_1e21_V_per_m2": 14.4, "asymmetry": 0.18, "isotope": "17O", "quadrupole_coupling_size_MHz": 8.91, "highest_NQR_line_MHz": 2.66}, "O4": {"Vzz_1e21_V_per_m2": 13.7, "asymmetry": 0.36, "isotope": "17O", "quadrupole_coupling_size_MHz": 8.51, "highest_NQR_line_MHz": 2.49}, "O5": {"Vzz_1e21_V_per_m2": 8.91, "asymmetry": 0.32, "isotope": "17O", "quadrupole_coupling_size_MHz": 5.52, "highest_NQR_line_MHz": 1.62}, "O6": {"Vzz_1e21_V_per_m2": 10.9, "asymmetry": 0.18, "isotope": "17O", "quadrupole_coupling_size_MHz": 6.73, "highest_NQR_line_MHz": 2.0}}}, "structure": {"cell": {"a": 11.629, "b": 8.337, "c": 9.897, "beta": 119.07}, "sites": [["Cu", "4c", 0.25, 0.25, 0], ["Mg", "4e", 0, 0.5478, 0.25], ["P", "8f", 0.01, 0.2379, 0.4783], ["P", "8f", 0.1962, 0.0102, 0.7064], ["O", "8f", 0.0362, 0.3775, 0.4074], ["O", "8f", 0.0523, 0.2632, 0.9201], ["O", "8f", 0.0749, 0.1097, 0.1531], ["O", "8f", 0.1452, 0.1442, 0.5745], ["O", "8f", 0.1943, 0.4254, 0.8022], ["O", "8f", 0.2217, 0.0781, 0.8563]], "relaxed_in": "r²SCAN+U (U = 3 eV on Cu)", "starting_structure": "a calculated one from the Materials Project"}, "ground_state": {"method": "r²SCAN+U", "program": "dft", "energy_above_hull_meV_per_atom": 3, "magnetic_order": "ferromagnetic", "kind_of_order_is_decided_in_this_method": false}, "notes_on_the_results": {"notes": ["By Löwdin's projections, Cu's d orbitals hold 9.17 electrons, and dxy + dx²−y² − (dxz + dyz)/2 − dz² is −0.72, with z along the axis of Vzz. These counts move charge from anions to cations, so they compare only between sites with like neighbours, and to about 0.03 electron. A positive imbalance makes Vzz more positive, but uneven p orbitals, which aren't counted, often outweigh it.", "The remaining notes are on the crystal's structure and ground state.", "The magnetic order is undecided, since the lowest states are too close to rank with confidence.", "The electrons with a U may settle in several states, and this is the lowest that a search found in this cell."]}, "run_times": {"this_property": ["r²SCAN+U single point with electric field gradients (36 atoms, 128 k-points, spin-polarised): 74 s on 16 vCPUs (AMD EPYC).", "r²SCAN+U single point (36 atoms, 128 k-points, spin-polarised): 81 s on 16 vCPUs (AMD EPYC).", "Together these used 41 vCPU-minutes."]}}